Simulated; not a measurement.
{"formula": "K4La3PuO8", "space_group": "R-3m", "property": "relaxed structure and formation energy", "method": {"name": "r²SCAN+U (U = 1 eV on Pu)", "program": "dft", "known_error": "On 18 oxides and halides of Np and Pu in our tests, each left out of the fit of its elements' energies, it missed measured formation enthalpies by 0.04 eV per atom on average, but, partly against estimated enthalpies, it put some halides 0.05 to 0.27 too low."}, "notes": ["A learned potential took the relaxation's first steps, and DFT finished it. No distortion of lower symmetry was looked for, except any that an order of spins or orbitals brings, so the crystal may be unstable against one.", "The values with spin–orbit coupling rest on a further run, with no atom moved and the spins started along c. All the others leave it out.", "The hull is built from a list of measured and predicted phases of these elements, in the same method. Most of those were relaxed by a learned potential and then loosely by DFT, which in a few left the potential's cell as it was.", "The energies of the metals with a U, and of O₂, F₂ and Cl₂, each have a shift that is fitted to measured formation enthalpies.", "The density takes Pu's mass number as 244.", "A label such as K1 counts that element's sites, in the structure's order.", "The formation energy is relative to bcc K, double hcp La, Pu's fitted energy and O₂'s fitted energy.", "Our list of phases has no other structure of this formula, so none was compared.", "The moments on plutonium are the spins alone, without the orbital moment, which opposes the spin and is usually as large or larger. The real moments on plutonium, and their order, may be quite different, or they may vanish. With five 5f electrons plutonium's real moment is about 1 μB at most, and with six it is zero, so a larger spin here doesn't mean a larger real moment.", "Plutonium has no stable isotope, so this crystal is radioactive.", "The formation energy isn't corrected for spin–orbit coupling.", "In our tests on NpO₂ and PuO₂, the gap in r²SCAN+U was 0.9 to 1.4 eV too narrow (against the measured gaps in McCleskey et al., J. Appl. Phys. 113, 013515, 2013).", "With spin–orbit coupling a gap in r²SCAN+U is usually too narrow, so it needn't be nearer the real one than the gap without.", "r²SCAN+U can choose the wrong magnetic order, or give one to a crystal that really has none."], "caution": "Some of these results are doubtful; see the notes after them.", "values": {"formation_energy_eV_per_atom": -2.901, "energy_above_hull_meV_per_atom": 2, "band_gap_eV": 1.85, "density_g_per_cm3": 5.36, "volume_Å3_per_atom": 18.31, "magnetic_order": "antiferromagnetic", "kind_of_order_is_decided_in_this_method": true, "net_moment_μB_per_formula_unit": 0.0, "band_gap_with_spin_orbit_eV": 1.6, "dimensions_of_bonding": 3, "is_polar": false, "nearest_neighbours_Å": {"Pu–O": 2.41, "La–O": 2.45, "K–O": 2.85}, "neighbours": {"K1": "6 O at 2.89 Å [KO₆ octahedron, angles 81 to 99°]", "K2": "6 O (4 at 2.85 and 2 at 2.86 Å) [KO₆ octahedron, angles 79 to 101°]", "La": "6 O (2 at 2.45 and 4 at 2.46 Å) [LaO₆ octahedron, angles 81 to 99°]", "Pu": "6 O at 2.41 Å [PuO₆ octahedron, angles 82 to 98°]", "O1": "3 La at 2.45 Å and 3 K at 2.86 Å", "O2": "1 Pu at 2.41 Å, 2 La at 2.46 Å and 3 K (2 at 2.85 and 1 at 2.89 Å)"}, "shortest_distances_of_other_pairs_Å": {"K–K": 3.69, "La–La": 3.69, "La–Pu": 3.69, "K–La": 3.77, "K–Pu": 3.77}, "lowest_mixture_of_other_formulas": [{"formula": "KLaO2", "space_group": "R-3m", "share_of_atoms": 0.75, "formation_energy_eV_per_atom": -2.939, "structure_is_from": "the Materials Project"}, {"formula": "KPuO2", "space_group": "R-3m", "share_of_atoms": 0.25, "formation_energy_eV_per_atom": -2.793, "structure_is_from": "Alexandria"}], "energy_above_that_mixture_meV_per_atom": 2}, "structure": {"cell": {"a": 7.379, "c": 18.641}, "sites": [["K", "3a", 0, 0, 0], ["K", "9e", 0.5, 0, 0], ["La", "9d", 0.5, 0, 0.5], ["Pu", "3b", 0, 0, 0.5], ["O", "6c", 0, 0, 0.2311], ["O", "18h", 0.1639, 0.8361, 0.5642]], "relaxed_in": "r²SCAN+U (U = 1 eV on Pu)", "before_relaxation": {"source": "a calculated one from the Alexandria database", "space_group": "R-3m", "cell": {"a": 7.391, "c": 18.866}, "sites": [["K", "3a", 0, 0, 0], ["K", "9e", 0.5, 0, 0], ["La", "9d", 0.5, 0, 0.5], ["Pu", "3b", 0, 0, 0.5], ["O", "6c", 0, 0, 0.2303], ["O", "18h", 0.1623, 0.8377, 0.5633]]}}, "notes_on_the_results": {"notes": ["Through its 6 O, La shares edges with 4 La and 2 Pu. Through its 6 O, Pu shares edges with 6 La. That count leaves out K.", "Occupations of the f shells' natural orbitals, out of 1 for each spin, with U = 1 eV on Pu: Pu, majority 0.99 × 4, 0.98, 0.09, 0.06 and minority 0.06, 0.04 × 2, 0.02 × 3, 0.00. These 5f orbitals are found without spin–orbit coupling, which would mix them, so the real states are combinations of them.", "The electrons with a U may settle in several states, and this is the lowest that a search found in this cell. The orbitals with a U have less symmetry than the starting structure, and the atoms were free to follow.", "Whether the band gap is direct is left open, since the calculated cell, of 32 atoms, is nearly 8 copies of a smaller one, whose bands it folds together.", "Its band edges weren't searched for again with spin–orbit coupling, so its gap with that may be too wide."]}, "run_times": {"relaxation_and_ground_state": ["The learned potential PET-OMat, first guess at the structure, which DFT may not use (16 atoms): 9 s on 4 vCPUs (Intel Xeon).", "r²SCAN+U single point, 9 runs (spin-polarised): from 33 s (16 atoms, 24 k-points, light settings) to 2.5 min (16 atoms, 50 k-points) on 4 vCPUs (Intel Xeon), summing to 12 min.", "r²SCAN+U single point, 5 runs (32 atoms, spin-polarised, light settings): from 15 s (15 k-points) to 29 s (16 k-points) on 16 vCPUs (Intel Xeon), summing to 98 s.", "r²SCAN+U search for the lowest filling of the orbitals, 2 runs (spin-polarised, light settings): 2.2 min (16 atoms, 2×2×2 k-mesh) and 4.5 min (32 atoms, 4 k-points) on 4 vCPUs (Intel Xeon).", "r²SCAN+U relaxation, 4 runs (16 atoms, spin-polarised): from 65 s (3×3×3 k-mesh, 5 steps) to 2.4 min (50 k-points, 7 steps) on 16 vCPUs (Intel Xeon), summing to 6.6 min.", "r²SCAN+U relaxation (32 atoms, 64 k-points, spin-polarised, 5 steps): 24 min on 32 vCPUs (Intel Xeon).", "r²SCAN+U relaxation, with its SCF unconverged (32 atoms, 64 k-points, spin-polarised, 1 step): 11 min on 16 vCPUs (Intel Xeon).", "r²SCAN+U single point with band energies, 3 runs (32 atoms, spin-polarised): from 54 s (12 k-points, bands at 12 k-points) to 2.7 min (64 k-points, bands at 72 k-points) on 16 vCPUs (Intel Xeon), summing to 5.3 min.", "r²SCAN+U+SOC single point with band energies (32 atoms, 12 k-points, bands at 12 k-points): 13 min on 16 vCPUs (Intel Xeon).", "Together these used 24 vCPU-hours."]}}